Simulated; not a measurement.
{"formula": "BaGe2", "space_group": "Pnma", "property": "point defect", "of": {"defect": "Ba vacancy", "site": ["Ba", "4c", 0.0137, 0.25, 0.1918]}, "method": {"name": "r²SCAN supercell at one k-point, searched from several starting structures in PBEsol, corrected for its size, and set against HSE06's band edges", "program": "VASP 6.6.1, with our DFT code for the band edges and the permittivity, and pydefect 0.10.1 for the correction", "known_error": "This sort of defect wasn't checked systematically, but donors' levels deeper than 0.1 eV were 0.4 eV from measured ones on average, and anion vacancies' 0.6 eV; formation energies were 0.5 eV off for Schottky and Frenkel pairs, nearly all in halides, and a like calculation of neutral oxygen vacancies was 0.8 eV off."}, "notes": ["Charges from +2 to −2 were calculated, in a supercell of 48 atoms whose images lie 11.5 Å apart. There, at one mean-value k-point, away from Γ, VASP relaxed nine defect structures with PBEsol, and then, with r²SCAN, the best at each charge that the defect held. A relaxation stops, often at its first step in the second functional, once it is predicted to gain under 4 meV more in the first or 8 meV in the second, and that gain is counted. One that runs out of steps may have up to 50 meV left. The size correction (after Kumagai and Oba) uses a static permittivity of 18.2 to 19.6 by axis. Of two sites it is on the one that is lowest at a charge of 0, by 0.22 eV in PBEsol. Its other charges were started only there, and on another site its levels may differ."], "caution": "Some of these results are doubtful; see the notes after them.", "structure": {"cell": {"a": 9.181, "b": 6.844, "c": 11.704}, "sites": [["Ba", "4c", 0.0137, 0.25, 0.1918], ["Ba", "4c", 0.3457, 0.25, 0.9057], ["Ge", "4c", 0.1955, 0.25, 0.4608], ["Ge", "4c", 0.422, 0.25, 0.5908], ["Ge", "8d", 0.1933, 0.0647, 0.6482]], "relaxed_in": "r²SCAN", "starting_structure": "a calculated one from the Materials Project"}, "values": {"host_band_gap_eV": 0.99, "stable_charges": [-1, -2], "further_charges_may_be_stable": true, "transition_levels": [{"charges": "-1/-2", "above_valence_band_eV": null, "below_conduction_band_eV": null}], "formation_energy_with_fermi_level_at_valence_band_top_eV": {"-1": null, "-2": 2.79}, "formation_energy_with_fermi_level_in_mid_gap_eV": 1.79, "growth_for_these_energies": {"favours_the_defect": "most", "chemical_potentials_from_elements_at_0_K_eV": {"Ba": -1.89}, "in_equilibrium_with": ["elemental Ge"]}, "opposite_growth": {"chemical_potentials_from_elements_at_0_K_eV": {"Ba": -1.02}, "in_equilibrium_with": ["solid Ba₃Ge₄ from the Materials Project"], "adds_to_formation_energy_eV": 0.88}}, "ground_state": {"method": "r²SCAN", "program": "our DFT code", "energy_above_hull_meV_per_atom": 0, "magnetic_order": "none"}, "notes_on_the_results": {"notes": ["Aligned by the mean electrostatic potential, HSE06's valence-band top lies 0.11 eV below r²SCAN's, and its conduction-band bottom 0.08 eV above r²SCAN's, whose gap is 0.80 eV with the supercell's settings. Unless it is said below, a deep level stays put while those edges move, so its depth changes by that edge's shift.", "The level (−1/−2) isn't settled: at a charge of −1, its hole might trap itself in so polar a crystal, and no distortion that would trap it was calculated. It isn't known whether the defect can turn positive.", "At a charge of −2, its 9 nearest Ge (at first 3.41 to 3.67 Å away) move by under 0.05 Å on average.", "These further numbers aren't settled. With a calculated band mass of 0.44 free-electron masses, a hydrogen-like model would bind the hole at a charge of −1 by roughly 0.068 eV.", "Whether a charge more positive than −1 is stable isn't known, since that turns on an energy that this method can't give.", "These numbers aren't settled, and are only for information. With the Fermi level at the valence-band top, the formation energy came out at 2.70 eV or less at a charge of 0 and 2.72 eV or less at −1. A bound isn't a run's energy, but that of the next charge with a weakly bound carrier added.", "The remaining notes are on the crystal's structure and ground state.", "At its size, the gap in r²SCAN is typically 20 to 40% too narrow, by our tests, and can be under half the real one."]}, "run_times": {"this_property": ["Our DFT code, r²SCAN single point (24 atoms, 18 k-points): 90 s on 4 vCPUs (AMD EPYC 7R43).", "Our DFT code, HSE06 single point with band energies (24 atoms, 18 k-points, bands at 3 k-points): 4.5 min on 32 vCPUs (AMD EPYC).", "Our DFT code, r²SCAN single point with band energies (24 atoms, 32 k-points, bands at 4 k-points): 45 s on 4 vCPUs (Intel Xeon 6975P-C).", "Our DFT code, r²SCAN DFPT Γ-point phonons, permittivity and Born charges with their ground state (24 atoms, 36 k-points, further k-points of its own for the field's response): 10 min on 16 vCPUs (AMD EPYC).", "pydefect, finite-size charge corrections, 7 runs: 2 to 3 s each on 4 vCPUs (AMD EPYC), summing to 15 s.", "Its runs, timed or not, include those on the perfect crystal, and any on an element, but not those behind its hull of competing phases."]}}